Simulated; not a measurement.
{"formula": "Ba2GaSn2", "space_group": "C2/m", "property": "orbital make-up of the electronic states", "method": {"name": "r²SCAN, with Löwdin's projections of the states", "program": "our DFT code", "known_error": "In our tests on 61 crystals, our DFT code and VASP agreed within 0.05 eV on a centre and 1 point on a share nine times in ten, but another choice of orbitals often changes a share by 10 to 60% of itself, and typically moves a centre by 0.1 eV, or by 0.3 for an early metal's d and 0.7 for a metal's p."}, "notes": ["Our DFT code projects the states on free atoms' orbitals, made orthogonal by Löwdin's method, and our own script averages over energy, so counts and shares are approximate.", "A shell's centre is the mean energy of the middle 80% of its filled states, over all its element's atoms, and its marks are the means around their 10% and 90% points. Its count includes its share of the bonds, so a formally empty shell has one too.", "Energies are from the Fermi level, and states are counted down to −17 eV. A shell may have gaps between its marks, so its centre is a mean and needn't be a level. Weight in a distant band can pull a mark far out, and the centre too.", "Densities of states are of both spins, and are converged to about 5%, except beside narrow peaks and in dips. Those at the Fermi level are averaged over about 0.1 eV, so beside a steep edge they take in its tail.", "The rest of the states lies in shells that aren't named, such as most elements' outer s, or in no orbital, as between the atoms. Most metals' empty p shells aren't projected on, so their neighbours' counts and shares take in part of that weight.", "The empty d shell of Ba is projected on for the shares, and not for the counts.", "The d shell of Ba is wide enough to take in part of the neighbours' states, so its weight at the Fermi level can be too high.", "These states are calculated without spin–orbit coupling, which would split Ba 5p and Sn 5p."], "structure": {"cell": {"a": 12.956, "b": 4.971, "c": 11.916, "beta": 117.79}, "sites": [["Ba", "4i", 0.0001, 0, 0.1603], ["Ba", "4i", 0.1824, 0, 0.6106], ["Ga", "4i", 0.3045, 0, 0.156], ["Sn", "4i", 0.3221, 0, 0.9298], ["Sn", "4i", 0.4784, 0, 0.6153]], "relaxed_in": "r²SCAN", "starting_structure": "a calculated one from the Alexandria database"}, "values": {"filled_shells": {"Ba 5p": {"electrons_per_atom": 6.0, "centre_eV": -14.14, "lower_mark_eV": -14.4, "upper_mark_eV": -13.8}, "Ga 4s": {"electrons_per_atom": 1.3, "centre_eV": -6.44, "lower_mark_eV": -9.1, "upper_mark_eV": -3.4}, "Ga 4p": {"electrons_per_atom": 2.4, "centre_eV": -3.06, "lower_mark_eV": -8.3, "upper_mark_eV": -1.0}, "Sn 5s": {"electrons_per_atom": 1.6, "centre_eV": -7.06, "lower_mark_eV": -8.8, "upper_mark_eV": -3.8}, "Sn 5p": {"electrons_per_atom": 3.4, "centre_eV": -1.95, "lower_mark_eV": -6.0, "upper_mark_eV": -0.6}}, "states_at_the_fermi_level_per_eV_per_atom": 0.32, "mean_states_per_eV_per_atom_in_ranges_from_the_fermi_level": {"−1.5 to 0 eV": 0.55, "−0.3 to 0 eV": 0.38, "0 to 0.3 eV": 0.26, "0 to 1.5 eV": 0.61}, "shares_at_the_fermi_level_percent": {"Ba 5d": 44, "Sn 5p": 37, "Ga 4p": 10, "Sn 5s": 3, "Ga 4s": 2, "the rest": 5}, "states_at_the_fermi_level_per_eV_per_atom_of_its_element": {"Ba 5d": 0.35, "Ga 4s": 0.038, "Ga 4p": 0.15, "Sn 5s": 0.022, "Sn 5p": 0.29}}, "ground_state": {"method": "r²SCAN", "program": "our DFT code", "energy_above_hull_meV_per_atom": 57, "magnetic_order": "none"}, "notes_on_the_results": {"notes": ["Within 1.5 eV of the Fermi level the density of states, per eV and atom and averaged over about 0.1 eV, is highest (0.97) at the lower end of that range. Within 1.5 eV of the Fermi level it is lowest (0.25) at +0.15 eV."]}, "run_times": {"this_property": ["Our DFT code, r²SCAN single point with density of states, 2 runs (10 atoms, 8×8×8 k-mesh, 15×15×15 k-mesh for the density of states): 2.0 to 2.5 min each on 16 vCPUs (AMD EPYC).", "Of these, the runs added for the analysis of the shells (methods run: r²SCAN) used 39 vCPU-minutes.", "Of these, the runs added for the analysis of the Fermi level (methods run: r²SCAN) used 31 vCPU-minutes.", "A calculation may also rest on runs that weren't added for it."]}}